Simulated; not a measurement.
{"formula": "K2SnP2O7", "space_group": "P2_1/c", "property": "band gap", "method": {"name": "HSE06, without phonons or spin–orbit coupling, but for the values that name the coupling", "program": "dft", "known_error": "In our tests on crystals other than halides to which it gave 4 to 6 eV, HSE06 missed 14 measured band gaps by 0.4 eV on average, nearly always too narrow, and 28 edges of absorption by as much, either way."}, "notes": ["The change that spin–orbit coupling makes to the gap is from HSE06 made self-consistent with it.", "Coordinates of k are in the reciprocal axes of the conventional cell."], "structure": {"cell": {"a": 9.826, "b": 6.751, "c": 13.085, "beta": 117.51}, "sites": [["K", "4e", 0.0152, 0.1265, 0.1481], ["K", "4e", 0.4735, 0.6449, 0.6573], ["Sn", "4e", 0.2489, 0.1626, 0.4965], ["P", "4e", 0.1382, 0.6312, 0.1483], ["P", "4e", 0.3483, 0.6369, 0.8546], ["O", "4e", 0.0063, 0.0229, 0.367], ["O", "4e", 0.1134, 0.6902, 0.5746], ["O", "4e", 0.2132, 0.7025, 0.283], ["O", "4e", 0.2567, 0.0158, 0.6443], ["O", "4e", 0.3204, 0.0518, 0.2876], ["O", "4e", 0.3328, 0.6106, 0.966], ["O", "4e", 0.4965, 0.7441, 0.8781]], "relaxed_in": "r²SCAN", "starting_structure": "a calculated one from the Materials Project"}, "values": {"band_gap_eV": 5.33, "gap_type": "indirect", "valence_top_at": "zone-boundary point k = (0, 0.5, 0)", "conduction_bottom_at": "Γ", "least_direct_gap_eV": 5.39, "least_direct_gap_at": "Γ", "band_gap_with_spin_orbit_eV": 5.31, "least_direct_gap_with_spin_orbit_eV": 5.37}, "ground_state": {"method": "r²SCAN", "program": "dft", "energy_above_hull_meV_per_atom": 0, "band_gap_eV": 4.61, "band_gap_with_spin_orbit_eV": 4.58, "magnetic_order": "none"}, "run_times": {"this_property": ["HSE06 single point with band energies (48 atoms, 8 k-points, bands at 6 k-points): 42 s on 32 vCPUs (Intel Xeon).", "HSE06 single point with band energies (48 atoms, 9 k-points, bands at 1 k-point): 28 s on 16 vCPUs (AMD EPYC).", "HSE06+SOC single point with band energies (48 atoms, 9 k-points, bands at 1 k-point): 1.8 min on 32 vCPUs (AMD EPYC).", "Together these used 88 vCPU-minutes."]}}